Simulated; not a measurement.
{"formula": "LaRhIr", "space_group": "Imma", "property": "optical response and colour of a metal", "method": {"name": "r²SCAN", "program": "dft", "known_error": "In our tests on 21 metals, its reflectance near 633 nm missed the measured one by 4 percentage points in the median, but by 19 to 28 in copper, TiN and AuAl₂, and in an earlier test by 38 in VN."}, "notes": ["The spectrum is that of independent particles, without local fields or spin–orbit coupling. The free electrons' damping isn't calculated, but taken as 0.1 eV. The transitions between bands are smeared by 0.1 eV, and their lifetimes, which would smooth peaks and dips, are left out.", "A reflectance is a flat surface's at normal incidence, and the colour is that of its mirror reflection in daylight. They and ε are means over polarisations. The film is free-standing and has that mean ε, and the sunlight is AM1.5G. The sphere is far smaller than the wavelength, and a value for a range is a mean over photon energy.", "r²SCAN misplaces the f levels of La, so the transitions from or to them are unreliable.", "The lowest plasmon is taken as the first energy at which ε₁ rises through zero with an ε₂ under 2, or under 5 if that zero is sharp. The strongest peak of energy loss can lie far higher. Over 8 eV ε₁ often grazes zero, so the plasmon can be many eV wide, and another zero could have counted. Its energy hasn't been tested against measurement."], "structure": {"cell": {"a": 5.406, "b": 5.431, "c": 7.706}, "sites": [["La", "4e", 0, 0.25, 0.6241], ["Rh", "4a", 0, 0, 0], ["Ir", "4c", 0.25, 0.25, 0.25]], "relaxed_in": "r²SCAN", "starting_structure": "a calculated one from the Open Quantum Materials Database"}, "values": {"unscreened_plasma_energy_of_free_electrons_eV": 3.1, "least_unscreened_plasma_energy_over_polarisations_eV": 3.02, "polarisation_of_plasmon_and_onset": "none, as they are those of the mean ε", "lowest_plasmon_eV": 10.78, "interband_onset_eV": null, "reflectance_percent": {"450 nm": 53, "550 nm": 61, "633 nm": 68, "650 nm": 68}, "permittivity_at_633_nm": {"ε1": -12, "ε2": 27}, "interband_ε2": {"0.5 eV": 75, "0.75 eV": 65, "1 eV": 53, "1.25 eV": 60, "1.5 eV": 52, "2 eV": 26, "3 eV": 17, "5 eV": 9.8}, "plasmonic_quality_−ε1/ε2_at_633_nm": 0.44, "colour_CIELAB": {"L*": 82, "a*": 3, "b*": 9, "C*": 9}, "sunlight_absorbed_by_an_opaque_piece_percent": 36, "daylight_through_a_10_nm_film_percent": 20, "width_of_hyperbolic_range_eV": 0.0, "absorption_of_a_small_sphere_in_water_um2_per_um3": {"400 to 700 nm": 13, "700 to 1350 nm": 2.7}, "mean_interband_ε2_from_800_to_2500_nm": 60}, "ground_state": {"method": "r²SCAN", "program": "dft", "energy_above_hull_meV_per_atom": 0, "magnetic_order": "none"}, "notes_on_the_results": {"notes": ["The free electrons' plasma energy is 3.10 eV (3.2 along a, 3.1 along b and 3.0 along c). The mean ε₁ first rises through zero at 0.34 eV, but with an ε₂ of 105 that is too damped to count as a plasmon. The lowest zero that is sharp, or has little loss, is the plasmon at 10.78 eV.", "The mean ε₂ of the transitions between bands is already over 1 at 0.3 eV, the lowest energy that is looked at, so no onset is given. A clear window, in which it stays under 1 just above the plasmon, is looked for only where the plasmon lies under 5 eV.", "The absorption of a small sphere of it in water has no strong, clear peak between 0.5 and 5 eV, but rises to 53 μm² per μm³ by 5 eV. The sphere's plasmon needs ε₁ near −3.5 and a small ε₂.", "From 2.61 eV to 3.18 eV, ε₁ is negative for one polarisation and positive for another, and that is the widest of several such stretches. But to count as hyperbolic it has to be larger in size than ε₂ in both, and no such range is 0.05 eV wide. Within that stretch it comes nearest at 3.04 eV, where ε is −1.4 + 17i along a, 1.2 + 17i along b and −0.19 + 16i along c."]}, "run_times": {"this_property": ["r²SCAN single point with independent-particle optics (6 atoms, 8×8×8 k-mesh, 124 bands, k·p interpolation between the k-points): 2.1 min on 4 vCPUs (AMD EPYC)."]}}